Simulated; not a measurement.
{"formula": "Mg14HfZn", "space_group": "Amm2", "property": "relaxed structure and formation energy", "method": {"name": "r²SCAN", "program": "dft", "known_error": "On alloys and other crystals with few anions or none in our tests, it missed measured formation enthalpies by 0.05 eV per atom and volumes by 1.5% on average. Its competing phases and elements may have used any of our builds. Put on one zero, their energies agreed within 0.13 meV per atom in nine of ten, but about one magnetic run in fifty ended in another state."}, "notes": ["A learned potential took the relaxation's first steps, and DFT finished it. No distortion of lower symmetry was looked for, except any that an order of spins or orbitals brings, so the crystal may be unstable against one.", "The values with spin–orbit coupling rest on a further run, with no atom moved. All the others leave it out.", "The hull is built from a list of measured and predicted phases of these elements, in the same method. Most of those were relaxed by a learned potential and then loosely by DFT, which in a few left the potential's cell as it was.", "In our tests the cohesive energies of 22 transition metals missed by 0.4 eV per atom on average, and a compound carries its elements' errors in proportion.", "The states at the Fermi level are averaged over about 0.1 eV.", "A label such as Mg1 counts that element's sites, in the structure's order.", "The formation energy is relative to hcp Mg, hcp Hf and hcp Zn.", "The relaxed crystal is itself among the listed phases, one from the Materials Project."], "caution": "Some of these results are doubtful; see the notes after them.", "structure": {"cell": {"a": 10.072, "b": 6.206, "c": 11.086}, "sites": [["Mg", "2a", 0, 0, 0.0009], ["Mg", "2a", 0, 0, 0.5], ["Mg", "4c", 0.2493, 0, 0.6627], ["Mg", "4c", 0.2655, 0, 0.1576], ["Mg", "4d", 0, 0.2465, 0.2503], ["Mg", "4e", 0.5, 0.2441, 0.758], ["Mg", "8f", 0.2559, 0.2474, 0.4161], ["Hf", "2b", 0.5, 0, 0.5081], ["Zn", "2b", 0.5, 0, 0.9938]], "relaxed_in": "r²SCAN", "before_relaxation": {"source": "a calculated one from the Alexandria database", "space_group": "Amm2", "cell": {"a": 10.133, "b": 6.262, "c": 11.088}, "sites": [["Mg", "2a", 0, 0, 0], ["Mg", "2a", 0, 0, 0.4992], ["Mg", "4c", 0.2515, 0, 0.6627], ["Mg", "4c", 0.2647, 0, 0.1597], ["Mg", "4d", 0, 0.2475, 0.2497], ["Mg", "4e", 0.5, 0.2443, 0.756], ["Mg", "8f", 0.2569, 0.2476, 0.417], ["Hf", "2b", 0.5, 0, 0.5059], ["Zn", "2b", 0.5, 0, 0.995]]}}, "values": {"formation_energy_eV_per_atom": 0.035, "energy_above_hull_meV_per_atom": 66, "cohesive_energy_eV_per_atom": 1.95, "band_gap_eV": 0.0, "states_at_fermi_level_per_eV_per_atom": 0.4, "unenhanced_sommerfeld_coefficient_mJ_per_K2_per_mol_of_atoms": 0.95, "density_g_per_cm3": 2.8, "volume_Å3_per_atom": 21.66, "magnetic_order": "none", "formation_energy_with_spin_orbit_eV_per_atom": 0.035, "band_gap_with_spin_orbit_eV": 0.0, "states_at_fermi_level_with_spin_orbit_per_eV_per_atom": 0.41, "dimensions_of_bonding": 3, "is_polar": true, "nearest_neighbours_Å": {"Mg–Zn": 2.98, "Mg–Mg": 3.02, "Mg–Hf": 3.05}, "neighbours": {"Mg1 and Mg2": "12 Mg at 3.09 to 3.19 Å [anticuboctahedron]", "Mg3": "1 Hf at 3.05 Å and 11 Mg at 3.09 to 3.22 Å [anticuboctahedron]", "Mg4": "1 Zn at 2.98 Å and 11 Mg at 3.06 to 3.25 Å [anticuboctahedron]", "Mg5": "12 Mg at 3.06 to 3.25 Å [anticuboctahedron]", "Mg6": "8 Mg at 3.02 to 3.18 Å, 2 Zn at 3.02 and 3.33 Å and 2 Hf at 3.16 and 3.20 Å [anticuboctahedron]", "Mg7": "10 Mg at 3.02 to 3.25 Å, 1 Zn at 3.04 Å and 1 Hf at 3.07 Å [anticuboctahedron]", "Hf": "10 Mg at 3.05 to 3.20 Å and 2 Zn at 3.11 Å [anticuboctahedron]", "Zn": "10 Mg at 2.98 to 3.33 Å and 2 Hf at 3.11 Å [anticuboctahedron]"}, "lowest_mixture_of_other_formulas": [{"formula": "Mg", "share_of_atoms": 0.875}, {"formula": "Hf6Zn7", "space_group": "R-3m", "share_of_atoms": 0.102, "formation_energy_eV_per_atom": -0.256, "structure_is_from": "OQMD"}, {"formula": "Hf2Zn", "space_group": "I4/mmm", "share_of_atoms": 0.023, "formation_energy_eV_per_atom": -0.202, "structure_is_from": "the Materials Project"}], "energy_above_that_mixture_meV_per_atom": 66}, "notes_on_the_results": {"notes": ["Learned potentials relaxed some other structures of this formula and put them higher, and DFT didn't calculate them, so one may still be lower. The nearest is in space group P-6m2, and is estimated to lie about 10 meV per atom higher.", "No lower state came from starting with parallel or opposed spins."]}, "run_times": {"relaxation_and_ground_state": ["The learned potential PET-MAD, first guess at the structure, which DFT may not use (16 atoms): 12 s on 4 vCPUs (AMD EPYC).", "r²SCAN single point, 4 runs (16 atoms): from 31 s (108 k-points, light settings) to 55 s (32 k-points, spin-polarised) on 4 vCPUs (Intel Xeon), summing to 3.0 min.", "r²SCAN single point, 8 runs: from 23 s (16 atoms, 108 k-points, spin-polarised, light settings) to 63 s (32 atoms, 72 k-points, spin-polarised, light settings) on 16 vCPUs (Intel Xeon), summing to 5.4 min.", "r²SCAN relaxation (16 atoms, 120 k-points, 5 steps): 30 s on 16 vCPUs (Intel Xeon).", "r²SCAN single point with band energies (16 atoms, 128 k-points, bands at 134 k-points): 58 s on 16 vCPUs (Intel Xeon).", "r²SCAN single point with density of states (16 atoms, 75 k-points, 600-point k-mesh for the density of states): 27 s on 16 vCPUs (Intel Xeon).", "r²SCAN+SOC single point with density of states (16 atoms, 75 k-points, 600-point k-mesh for the density of states): 41 s on 16 vCPUs (AMD EPYC).", "Together these used 2.4 vCPU-hours."]}}